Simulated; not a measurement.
{"material": "Yb₃Si₅ on H-terminated diamond(110)", "family": "contacts to diamond", "design": {"semiconductor": "diamond", "face": "(110)", "contact": "Yb3Si5", "termination": "H"}, "name": "Yb₃Si₅ on H-terminated diamond(110)", "semiconductor": "diamond", "semiconductor_face": "(110)", "contact": "Yb3Si5", "contact_structure": "AlB₂ type with ordered vacancies", "contact_space_group": "P-62m", "spin": "none, so any magnetic order is left out", "terminating_element": "H", "segregated_element": null, "method": "Periodic cells of alternating semiconductor and contact, each with two interfaces and its own orientation of the contact, which takes the strain. The learned potential PET-MAD chose each cell's endings and arrangement. Our DFT code then relaxed all but the semiconductor's middle in r²SCAN (PAW, 480 eV). A barrier joins r²SCAN's Fermi level to the bulk's HSE06 band edges through the electrostatic potential in that middle, with spin–orbit coupling in the valence edge. It and the interface energy are means of the cell's two interfaces. The interface energy is against the bulk semiconductor and the strained contact, whose strain energy is r²SCAN's, at the chemical potentials given, which are in the middle of any range that is left free, and against the pure element for any added atoms. What any stress in that crystal adds to their difference is taken out. The comparison with measurements doesn't test that strain energy. The interface energy with no reservoir has each cell at the potentials that favour it least, of those that the two crystals allow. A relaxation has settled once its forces are under 0.12 eV/Å and the next step promises under 0.03 eV, or once they are under 0.35 eV/Å and two steps have gained under 0.03 eV.", "check_against_measurements": {"summary": "This method failed its comparison with measurements on such contacts. Against published hole barriers of 38 contacts on bare or terminated diamond, it was 0.62 eV off (root mean square), and 0.31 eV too high on average. The difference between two contacts or terminations was 0.66 eV off, which ties with the 0.67 eV of predicting none. Compounds and interface energies are unchecked. That comparison came before terminated faces were made to keep their order, and a rerun of most of those cases was no better. The calculated gap is 5.30 eV, against a measured 5.47 (as quoted by Baumann and Nemanich, Journal of Applied Physics 83, 2072, 1998). So these values are this method's, and aren't known to be a real contact's.", "properties": {}}, "notes": ["the interface energy includes the added atoms' binding, against their own gas or crystal, so it can be negative", "every interface is clean and at 0 K; the search lets the outer 3 to 4 Å of each crystal mix, which for a reactive metal can take up most or all of the contact, as that may be only 11 Å thick", "the search is short and can miss the lowest arrangement, and the barriers have no image lowering or band bending", "the k-mesh is shifted to leave out the zone's centre, so states at a band's very edge aren't sampled; a negative barrier means that the Fermi level lies in the band, and its size is rough", "VASP supplied the band edges' small steps from the k-mesh to the true extrema, and the spin–orbit shift", "each face has one terminating atom for each of its outer atoms, and the search favoured arrangements that keep that layer on it under the contact"], "electron_barrier_eV": 3.91, "hole_barrier_eV": 1.38, "hse06_band_gap_eV": 5.3, "interface_energy_J_per_m2": -0.19, "interface_energy_with_no_reservoir_J_per_m2": -0.01, "values_are": "means over the cells", "cells_without_a_result": 0, "barrier_standard_error_eV": 0.25, "barrier_standard_error_is": "from these cells' scatter", "chemical_potentials_against_the_elements_eV": {"C": 0.0, "Yb": -0.79, "Si": -0.47}, "cells": [{"contact_face": "(11-20)", "contact_strains_percent": [6.9, 5.9], "area_angstrom2": 53.8, "formula": "C156H24Si21Yb15", "electron_barrier_eV": 3.66, "hole_barrier_eV": 1.63, "interface_energy_J_per_m2": -0.41, "rough_electron_barriers_at_the_semiconductors_upper_and_lower_faces_from_the_field_in_its_middle_eV": [3.79, 3.54], "k_mesh": [6, 2, 1], "largest_force_eV_per_angstrom": 0.317, "relaxation_settled": true, "thickest_mixed_layer_angstrom": 0.0, "contact_atoms": 36, "contact_atoms_over_3.6_angstrom_from_the_semiconductors": 34, "structure_from_the_learned_potential": {"lattice_angstrom": [[2.518, 3.561, 0.0], [-10.071, 7.121, 0.0], [2.474, -3.589, 34.94]], "species": ["Si", "Si", "Si", "Si", "Si", "Si", "Yb", "Yb", "Yb", "H", "H", "H", "H", "H", "H", "H", "H", "H", "H", "H", "H", "C", "C", "C", "C", "C", "C", "C", "C", "C", "C", "C", "C", "C", "C", "C", "C", "C", "C", "C", "C", "C", "C", "C", "C", "C", "C", "C", "C", "C", "C", "C", "C", "C", "C", "C", "C", "C", "C", "C", "C", "C", "C", "C", "C", "C", "C", "C", "C", "C", "C", "C", "C", "C", "C", "C", "C", "C", "C", "C", "C", "C", "C", "C", "C", "C", "C", "C", "C", "C", "C", "C", "C", "C", "C", "C", "C", "C", "C", "C", "C", "C", "C", "C", "C", "C", "C", "C", "C", "C", "C", "C", "C", "C", "C", "C", "C", "C", "C", "C", "C", "C", "C", "C", "C", "C", "C", "C", "C", "C", "C", "C", "C", "C", "C", "C", "C", "C", "C", "C", "C", "C", "C", "C", "C", "C", "C", "C", "C", "C", "C", "C", "C", "C", "C", "C", "C", "C", "C", "C", "C", "C", "C", "C", "C", "C", "C", "C", "C", "C", "C", "C", "C", "C", "C", "C", "C", "H", "H", "H", "H", "H", "H", "H", "H", "H", "H", "H", "H", "Yb", "Yb", "Yb", "Si", "Si", "Si", "Si", "Si", "Yb", "Yb", "Yb", "Si", "Si", "Si", "Si", "Si", "Yb", "Yb", "Yb", "Si", "Si", "Si", "Si", "Si", "Yb", "Yb", "Yb"], "cartesian_positions_angstrom": [[0.829, 2.556, -12.424], [-5.898, 7.319, -12.246], [-2.526, 4.9, -12.249], [-7.562, 8.496, -10.942], [-0.849, 3.737, -10.94], [-4.21, 6.118, -10.954], [-0.424, 0.779, -10.245], [-3.784, 3.111, -10.061], [-7.162, 5.543, -10.04], [-8.803, 8.332, -7.82], [-0.007, 3.238, -7.812], [-5.027, 6.801, -7.821], [-3.771, 4.781, -7.829], [-1.25, 4.752, -7.819], [-6.313, 8.303, -7.812], [-1.282, 1.191, -7.809], [-7.536, 10.38, -7.811], [-7.571, 6.85, -7.797], [-2.56, 6.839, -7.812], [-2.473, 3.287, -7.796], [-6.254, 4.728, -7.805], [-7.556, 6.206, -6.897], [-1.257, 5.365, -6.904], [-0.001, 2.643, -6.889], [-5.03, 6.206, -6.896], [1.255, 1.799, -6.89], [-2.517, 6.213, -6.901], [-3.774, 5.365, -6.896], [-6.297, 8.915, -6.896], [-2.517, 2.654, -6.892], [-6.291, 5.365, -6.898], [-1.26, 1.803, -6.888], [-7.556, 9.768, -6.892], [-3.774, 4.457, -5.667], [-0.001, 3.564, -5.668], [-5.033, 3.57, -5.672], [-1.251, 4.453, -5.668], [-5.035, 7.123, -5.67], [-7.553, 7.126, -5.664], [1.256, 4.447, -5.664], [-2.512, 3.574, -5.664], [0.002, 0.007, -5.666], [-8.81, 8.01, -5.666], [-3.777, 8.006, -5.67], [-6.293, 8.005, -5.661], [-2.515, 6.236, -4.408], [-7.554, 6.228, -4.405], [-2.513, 2.672, -4.403], [-5.035, 6.232, -4.402], [-1.261, 1.776, -4.4], [-3.774, 5.343, -4.399], [-0.005, 2.666, -4.409], [-1.256, 5.344, -4.404], [-7.553, 9.794, -4.4], [-6.293, 5.339, -4.409], [-6.297, 8.9, -4.399], [1.26, 1.78, -4.403], [-7.553, 7.121, -3.147], [-6.294, 8.011, -3.147], [-2.518, 7.121, -3.147], [-3.777, 4.451, -3.147], [-5.036, 7.121, -3.147], [-3.777, 8.011, -3.147], [-2.518, 3.561, -3.147], [-1.259, 4.451, -3.147], [-7.553, 10.682, -3.147], [-8.812, 8.011, -3.147], [0.0, 3.561, -3.147], [-1.259, 0.89, -3.147], [-6.294, 8.902, -1.888], [-7.553, 6.231, -1.888], [-3.777, 5.341, -1.888], [-2.518, 6.231, -1.888], [-6.294, 5.341, -1.888], [-5.036, 6.231, -1.888], [-1.259, 5.341, -1.888], [-2.518, 2.67, -1.888], [-8.812, 8.902, -1.888], [-7.553, 9.792, -1.888], [-1.259, 1.78, -1.888], [0.0, 2.67, -1.888], [-7.553, 7.121, -0.629], [-6.294, 8.011, -0.629], [-2.518, 7.121, -0.629], [-3.777, 4.451, -0.629], [-5.036, 7.121, -0.629], [-3.777, 8.011, -0.629], [-2.518, 3.561, -0.629], [-1.259, 4.451, -0.629], [-7.553, 10.682, -0.629], [-8.812, 8.011, -0.629], [0.0, 3.561, -0.629], [1.259, 4.451, -0.629], [-6.294, 8.902, 0.629], [-7.553, 6.231, 0.629], [-3.777, 5.341, 0.629], [-2.518, 6.231, 0.629], [-6.294, 5.341, 0.629], [-5.036, 6.231, 0.629], [-1.259, 5.341, 0.629], [-2.518, 2.67, 0.629], [-8.812, 8.902, 0.629], [-7.553, 9.792, 0.629], [-1.259, 1.78, 0.629], [0.0, 2.67, 0.629], [-7.553, 7.121, 1.888], [-6.294, 8.011, 1.888], [-2.518, 7.121, 1.888], [-3.777, 4.451, 1.888], [-5.036, 7.121, 1.888], [-3.777, 8.011, 1.888], [-2.518, 3.561, 1.888], [-1.259, 4.451, 1.888], [-7.553, 10.682, 1.888], [-8.812, 8.011, 1.888], [0.0, 3.561, 1.888], [1.259, 4.451, 1.888], [-6.294, 8.902, 3.147], [-7.553, 6.231, 3.147], [-3.777, 5.341, 3.147], [-2.518, 6.231, 3.147], [-6.294, 5.341, 3.147], [-5.036, 6.231, 3.147], [-1.259, 5.341, 3.147], [-2.518, 2.67, 3.147], [-8.812, 8.902, 3.147], [-7.553, 9.792, 3.147], [-1.259, 1.78, 3.147], [0.0, 2.67, 3.147], [-1.256, 4.451, 4.405], [0.002, 3.56, 4.404], [-5.033, 3.558, 4.404], [-3.775, 8.008, 4.401], [-5.038, 7.121, 4.403], [-6.298, 8.01, 4.402], [-2.516, 3.562, 4.4], [-8.812, 8.012, 4.403], [1.262, 4.448, 4.403], [-3.776, 4.449, 4.402], [-10.067, 7.12, 4.402], [-7.555, 7.119, 4.402], [-1.256, 5.343, 5.667], [-2.516, 6.227, 5.662], [-2.519, 2.676, 5.66], [0.003, 2.671, 5.662], [-6.294, 5.34, 5.661], [-5.035, 6.229, 5.661], [1.259, 1.781, 5.662], [-1.259, 1.785, 5.658], [-7.556, 9.79, 5.658], [-3.776, 5.341, 5.659], [-7.554, 6.23, 5.662], [-6.296, 8.903, 5.659], [-2.523, 3.574, 6.919], [-1.262, 4.446, 6.923], [-2.523, 7.127, 6.92], [0.002, 0.005, 6.916], [0.002, 3.572, 6.921], [-7.556, 7.129, 6.921], [-5.037, 7.127, 6.922], [-3.78, 8.009, 6.927], [1.261, 4.449, 6.921], [-6.298, 8.007, 6.922], [-3.782, 4.447, 6.918], [-8.812, 8.007, 6.919], [-1.26, 1.806, 8.14], [-2.517, 2.654, 8.142], [-6.29, 8.926, 8.148], [-1.254, 5.364, 8.155], [-7.555, 6.217, 8.15], [0.0, 2.649, 8.146], [-6.301, 5.363, 8.151], [-3.779, 5.355, 8.153], [-7.55, 9.776, 8.148], [-5.038, 6.207, 8.143], [-2.518, 6.213, 8.159], [1.265, 1.803, 8.157], [-1.219, 4.727, 9.061], [-2.513, 6.86, 9.056], [-7.508, 10.4, 9.057], [-6.307, 8.311, 9.065], [-0.032, 3.281, 9.053], [-3.791, 4.743, 9.068], [-1.255, 1.216, 9.069], [-7.555, 6.799, 9.079], [-8.795, 8.313, 9.072], [-6.292, 4.761, 9.068], [-2.53, 3.244, 9.069], [-5.022, 6.814, 9.062], [-2.133, 5.499, 11.303], [1.206, 3.097, 11.319], [-5.486, 7.88, 11.679], [-8.515, 7.324, 12.238], [-4.986, 4.844, 12.233], [-1.721, 2.526, 12.298], [-0.044, 1.321, 13.541], [-3.402, 3.717, 13.542], [-7.23, 9.08, 14.679], [-3.772, 6.642, 14.675], [-0.468, 4.3, 14.715], [-6.761, 6.086, 15.666], [-0.121, 1.386, 15.897], [-3.33, 3.657, 15.898], [-5.082, 4.899, 16.939], [-8.437, 7.269, 16.943], [1.212, 3.115, 18.107], [-2.15, 5.491, 18.107], [-5.505, 7.862, 18.124], [-1.728, 2.528, 19.105], [-5.116, 4.919, 19.312], [-8.412, 7.247, 19.315], [-0.083, 1.371, 20.366], [-3.371, 3.684, 20.369], [-3.852, 6.697, 21.541], [-7.162, 9.031, 21.539], [-0.476, 4.303, 21.558]]}, "structure_relaxed_in_r2scan": {"lattice_angstrom": [[2.518, 3.561, 0.0], [-10.071, 7.121, 0.0], [2.49, -3.582, 34.569]], "species": ["Si", "Si", "Si", "Si", "Si", "Si", "Yb", "Yb", "Yb", "H", "H", "H", "H", "H", "H", "H", "H", "H", "H", "H", "H", "C", "C", "C", "C", "C", "C", "C", "C", "C", "C", "C", "C", "C", "C", "C", "C", "C", "C", "C", "C", "C", "C", "C", "C", "C", "C", "C", "C", "C", "C", "C", "C", "C", "C", "C", "C", "C", "C", "C", "C", "C", "C", "C", "C", "C", "C", "C", "C", "C", "C", "C", "C", "C", "C", "C", "C", "C", "C", "C", "C", "C", "C", "C", "C", "C", "C", "C", "C", "C", "C", "C", "C", "C", "C", "C", "C", "C", "C", "C", "C", "C", "C", "C", "C", "C", "C", "C", "C", "C", "C", "C", "C", "C", "C", "C", "C", "C", "C", "C", "C", "C", "C", "C", "C", "C", "C", "C", "C", "C", "C", "C", "C", "C", "C", "C", "C", "C", "C", "C", "C", "C", "C", "C", "C", "C", "C", "C", "C", "C", "C", "C", "C", "C", "C", "C", "C", "C", "C", "C", "C", "C", "C", "C", "C", "C", "C", "C", "C", "C", "C", "C", "C", "C", "C", "C", "C", "H", "H", "H", "H", "H", "H", "H", "H", "H", "H", "H", "H", "Yb", "Yb", "Yb", "Si", "Si", "Si", "Si", "Si", "Yb", "Yb", "Yb", "Si", "Si", "Si", "Si", "Si", "Yb", "Yb", "Yb", "Si", "Si", "Si", "Si", "Si", "Yb", "Yb", "Yb"], "cartesian_positions_angstrom": [[0.814, 2.528, -12.558], [-5.896, 7.275, -12.221], [-2.553, 4.9, -12.223], [-7.601, 8.479, -10.972], [-0.844, 3.698, -10.974], [-4.224, 6.088, -10.913], [-0.445, 0.75, -10.56], [-3.787, 3.099, -10.299], [-7.179, 5.513, -10.291], [-8.8, 8.336, -7.825], [-0.012, 3.234, -7.829], [-5.025, 6.795, -7.822], [-3.78, 4.78, -7.823], [-1.256, 4.758, -7.817], [-6.314, 8.331, -7.825], [-1.272, 1.2, -7.82], [-7.55, 10.355, -7.828], [-7.562, 6.824, -7.82], [-2.543, 6.809, -7.818], [-2.492, 3.25, -7.819], [-6.276, 4.75, -7.814], [-7.552, 6.212, -6.905], [-1.26, 5.36, -6.9], [-0.004, 2.654, -6.903], [-5.032, 6.217, -6.894], [1.254, 1.8, -6.901], [-2.52, 6.213, -6.895], [-3.777, 5.359, -6.893], [-6.297, 8.923, -6.902], [-2.518, 2.651, -6.898], [-6.29, 5.361, -6.898], [-1.26, 1.798, -6.9], [-7.557, 9.773, -6.899], [-3.777, 4.446, -5.664], [0.0, 3.559, -5.668], [-5.037, 3.566, -5.664], [-1.259, 4.444, -5.668], [-5.04, 7.126, -5.663], [-7.553, 7.122, -5.669], [1.258, 4.446, -5.667], [-2.518, 3.561, -5.667], [0.0, 0.001, -5.67], [-8.812, 8.007, -5.671], [-3.779, 8.008, -5.666], [-6.297, 8.012, -5.67], [-2.515, 6.232, -4.404], [-7.556, 6.232, -4.405], [-2.518, 2.672, -4.403], [-5.035, 6.232, -4.403], [-1.258, 1.783, -4.406], [-3.775, 5.343, -4.404], [0.002, 2.672, -4.404], [-1.257, 5.341, -4.407], [-7.554, 9.794, -4.405], [-6.297, 5.344, -4.404], [-6.297, 8.901, -4.405], [1.26, 1.778, -4.407], [-7.553, 7.121, -3.147], [-6.294, 8.011, -3.147], [-2.518, 7.121, -3.147], [-3.777, 4.451, -3.147], [-5.036, 7.121, -3.147], [-3.777, 8.011, -3.147], [-2.518, 3.561, -3.147], [-1.259, 4.451, -3.147], [-7.553, 10.682, -3.147], [-8.812, 8.011, -3.147], [0.0, 3.561, -3.147], [-1.259, 0.89, -3.147], [-6.294, 8.902, -1.888], [-7.553, 6.231, -1.888], [-3.777, 5.341, -1.888], [-2.518, 6.231, -1.888], [-6.294, 5.341, -1.888], [-5.036, 6.231, -1.888], [-1.259, 5.341, -1.888], [-2.518, 2.67, -1.888], [-8.812, 8.902, -1.888], [-7.553, 9.792, -1.888], [-1.259, 1.78, -1.888], [0.0, 2.67, -1.888], [-7.553, 7.121, -0.629], [-6.294, 8.011, -0.629], [-2.518, 7.121, -0.629], [-3.777, 4.451, -0.629], [-5.036, 7.121, -0.629], [-3.777, 8.011, -0.629], [-2.518, 3.561, -0.629], [-1.259, 4.451, -0.629], [-7.553, 10.682, -0.629], [-8.812, 8.011, -0.629], [0.0, 3.561, -0.629], [1.259, 4.451, -0.629], [-6.294, 8.902, 0.629], [-7.553, 6.231, 0.629], [-3.777, 5.341, 0.629], [-2.518, 6.231, 0.629], [-6.294, 5.341, 0.629], [-5.036, 6.231, 0.629], [-1.259, 5.341, 0.629], [-2.518, 2.67, 0.629], [-8.812, 8.902, 0.629], [-7.553, 9.792, 0.629], [-1.259, 1.78, 0.629], [0.0, 2.67, 0.629], [-7.553, 7.121, 1.888], [-6.294, 8.011, 1.888], [-2.518, 7.121, 1.888], [-3.777, 4.451, 1.888], [-5.036, 7.121, 1.888], [-3.777, 8.011, 1.888], [-2.518, 3.561, 1.888], [-1.259, 4.451, 1.888], [-7.553, 10.682, 1.888], [-8.812, 8.011, 1.888], [0.0, 3.561, 1.888], [1.259, 4.451, 1.888], [-6.294, 8.902, 3.147], [-7.553, 6.231, 3.147], [-3.777, 5.341, 3.147], [-2.518, 6.231, 3.147], [-6.294, 5.341, 3.147], [-5.036, 6.231, 3.147], [-1.259, 5.341, 3.147], [-2.518, 2.67, 3.147], [-8.812, 8.902, 3.147], [-7.553, 9.792, 3.147], [-1.259, 1.78, 3.147], [0.0, 2.67, 3.147], [-1.264, 4.452, 4.409], [-0.002, 3.561, 4.407], [-5.036, 3.561, 4.407], [-3.778, 8.012, 4.408], [-5.038, 7.122, 4.406], [-6.297, 8.013, 4.408], [-2.522, 3.56, 4.406], [-8.818, 8.012, 4.407], [1.256, 4.453, 4.406], [-3.778, 4.452, 4.407], [-10.076, 7.122, 4.406], [-7.557, 7.125, 4.406], [-1.261, 5.341, 5.669], [-2.52, 6.232, 5.667], [-2.519, 2.671, 5.664], [-0.004, 2.67, 5.667], [-6.298, 5.348, 5.662], [-5.037, 6.235, 5.666], [1.255, 1.779, 5.666], [-1.261, 1.777, 5.667], [-7.558, 9.791, 5.664], [-3.779, 5.344, 5.663], [-7.558, 6.236, 5.665], [-6.297, 8.903, 5.666], [-2.522, 3.568, 6.922], [-1.262, 4.445, 6.929], [-2.527, 7.132, 6.925], [-0.004, 0.006, 6.924], [-0.005, 3.565, 6.93], [-7.56, 7.13, 6.925], [-5.042, 7.133, 6.925], [-3.784, 8.013, 6.921], [1.253, 4.446, 6.93], [-6.303, 8.012, 6.929], [-3.782, 4.445, 6.919], [-8.818, 8.007, 6.926], [-1.268, 1.799, 8.159], [-2.521, 2.657, 8.153], [-6.306, 8.925, 8.159], [-1.261, 5.362, 8.156], [-7.566, 6.219, 8.156], [-0.008, 2.648, 8.156], [-6.307, 5.367, 8.148], [-3.784, 5.361, 8.148], [-7.566, 9.776, 8.156], [-5.045, 6.213, 8.15], [-2.522, 6.213, 8.153], [1.25, 1.794, 8.158], [-1.245, 4.752, 9.073], [-2.526, 6.825, 9.067], [-7.539, 10.377, 9.076], [-6.314, 8.339, 9.082], [-0.029, 3.25, 9.077], [-3.806, 4.77, 9.071], [-1.27, 1.217, 9.086], [-7.575, 6.816, 9.07], [-8.815, 8.311, 9.073], [-6.3, 4.777, 9.068], [-2.51, 3.24, 9.078], [-5.04, 6.797, 9.074], [-2.182, 5.493, 11.611], [1.23, 3.068, 11.619], [-5.512, 7.841, 12.522], [-8.545, 7.313, 12.375], [-4.995, 4.808, 12.37], [-1.735, 2.502, 12.274], [-0.113, 1.353, 13.62], [-3.355, 3.652, 13.618], [-7.465, 9.227, 14.783], [-3.554, 6.464, 14.781], [-0.475, 4.284, 14.689], [-6.768, 6.066, 15.289], [-0.22, 1.435, 15.995], [-3.246, 3.575, 15.993], [-5.136, 4.913, 16.785], [-8.4, 7.219, 16.785], [1.335, 3.008, 18.002], [-2.283, 5.565, 18.002], [-5.509, 7.847, 17.816], [-1.733, 2.507, 18.628], [-5.257, 4.999, 19.179], [-8.279, 7.135, 19.179], [-0.092, 1.348, 19.997], [-3.373, 3.666, 19.999], [-3.741, 6.599, 21.265], [-7.278, 9.096, 21.264], [-0.474, 4.286, 21.146]]}}, {"contact_face": "(10-11)", "contact_strains_percent": [6.9, 6.6], "area_angstrom2": 53.8, "formula": "C168H24Si19Yb12", "electron_barrier_eV": 4.16, "hole_barrier_eV": 1.13, "interface_energy_J_per_m2": 0.03, "k_mesh": [4, 4, 1], "largest_force_eV_per_angstrom": 0.158, "relaxation_settled": true, "thickest_mixed_layer_angstrom": 0.0, "contact_atoms": 31, "contact_atoms_over_3.6_angstrom_from_the_semiconductors": 29, "structure_from_the_learned_potential": {"lattice_angstrom": [[0.0, 7.121, 0.0], [-7.553, -3.561, 0.0], [-3.41, -4.79, 35.183]], "species": ["Yb", "Si", "Yb", "Si", "Si", "Yb", "Si", "Si", "Yb", "H", "H", "H", "H", "H", "H", "H", "H", "H", "H", "H", "H", "C", "C", "C", "C", "C", "C", "C", "C", "C", "C", "C", "C", "C", "C", "C", "C", "C", "C", "C", "C", "C", "C", "C", "C", "C", "C", "C", "C", "C", "C", "C", "C", "C", "C", "C", "C", "C", "C", "C", "C", "C", "C", "C", "C", "C", "C", "C", "C", "C", "C", "C", "C", "C", "C", "C", "C", "C", "C", "C", "C", "C", "C", "C", "C", "C", "C", "C", "C", "C", "C", "C", "C", "C", "C", "C", "C", "C", "C", "C", "C", "C", "C", "C", "C", "C", "C", "C", "C", "C", "C", "C", "C", "C", "C", "C", "C", "C", "C", "C", "C", "C", "C", "C", "C", "C", "C", "C", "C", "C", "C", "C", "C", "C", "C", "C", "C", "C", "C", "C", "C", "C", "C", "C", "C", "C", "C", "C", "C", "C", "C", "C", "C", "C", "C", "C", "C", "C", "C", "C", "C", "C", "C", "C", "C", "C", "C", "C", "C", "C", "C", "C", "C", "C", "C", "C", "C", "C", "C", "C", "C", "C", "C", "C", "C", "C", "C", "C", "C", "H", "H", "H", "H", "H", "H", "H", "H", "H", "H", "H", "H", "Yb", "Si", "Si", "Yb", "Si", "Si", "Yb", "Si", "Yb", "Si", "Si", "Yb", "Si", "Si", "Yb", "Si", "Yb", "Si", "Si", "Yb", "Si", "Si"], "cartesian_positions_angstrom": [[-5.449, -1.629, -13.481], [-0.812, 0.709, -12.785], [-3.71, 1.903, -12.215], [-6.741, 0.719, -11.616], [-6.684, 3.075, -11.542], [-2.103, 5.402, -11.173], [-4.895, -0.441, -10.618], [-4.952, 4.347, -10.587], [-0.276, 1.99, -10.033], [-7.546, 3.224, -7.825], [-6.284, 1.215, -7.828], [-5.035, 3.237, -7.808], [-3.792, 1.191, -7.799], [-2.53, 3.249, -7.817], [-1.264, 4.773, -7.815], [-3.789, 4.778, -7.806], [-2.53, -0.322, -7.815], [-6.258, -2.373, -7.808], [-5.02, -0.305, -7.8], [-7.528, -0.262, -7.79], [-1.292, 1.162, -7.784], [-6.292, 1.794, -6.898], [-3.78, 1.797, -6.888], [-5.037, 2.65, -6.888], [-6.285, -1.761, -6.894], [-7.55, 2.645, -6.891], [-2.527, 2.656, -6.893], [-7.548, -0.913, -6.894], [-5.03, -0.903, -6.886], [-3.776, -1.759, -6.881], [-1.26, 5.364, -6.89], [-1.266, 1.807, -6.886], [-2.519, -0.907, -6.888], [-6.295, 0.886, -5.666], [-7.551, -3.556, -5.667], [-1.26, 4.445, -5.664], [-6.294, -2.673, -5.663], [-5.035, 0.005, -5.659], [-5.039, 3.56, -5.66], [-3.777, 0.888, -5.659], [-0.001, 3.566, -5.665], [-2.521, 3.564, -5.662], [-2.518, 0.009, -5.662], [-3.78, 4.445, -5.656], [-1.256, 0.887, -5.656], [-0.0, 6.232, -4.408], [-6.296, 1.778, -4.407], [-1.257, 5.339, -4.406], [-3.775, 1.782, -4.402], [-6.294, -1.781, -4.404], [0.002, 2.674, -4.407], [-2.516, 2.671, -4.405], [-3.776, -1.782, -4.402], [-1.256, 1.783, -4.401], [-5.034, -0.891, -4.404], [-2.517, -0.891, -4.407], [-5.036, 2.669, -4.402], [0.0, 0.0, -3.147], [-1.259, 4.451, -3.147], [0.0, 3.561, -3.147], [-1.259, 0.89, -3.147], [-5.036, 3.561, -3.147], [-6.294, 0.89, -3.147], [-5.036, 0.0, -3.147], [-6.294, -2.67, -3.147], [-2.518, 3.561, -3.147], [-3.777, 0.89, -3.147], [-2.518, 0.0, -3.147], [-3.777, 4.451, -3.147], [-6.294, -1.78, -1.888], [0.0, 6.231, -1.888], [-6.294, 1.78, -1.888], [0.0, 2.67, -1.888], [-3.777, -1.78, -1.888], [-5.036, 2.67, -1.888], [-3.777, 1.78, -1.888], [-5.036, -0.89, -1.888], [-1.259, 5.341, -1.888], [-2.518, 2.67, -1.888], [-1.259, 1.78, -1.888], [-2.518, -0.89, -1.888], [-5.036, 0.0, -0.629], [-6.294, -2.67, -0.629], [-5.036, 3.561, -0.629], [-6.294, 0.89, -0.629], [-2.518, 0.0, -0.629], [-3.777, 4.451, -0.629], [-2.518, 3.561, -0.629], [-3.777, 0.89, -0.629], [0.0, 0.0, -0.629], [-1.259, 4.451, -0.629], [0.0, 3.561, -0.629], [-1.259, 0.89, -0.629], [-3.777, 1.78, 0.629], [-5.036, -0.89, 0.629], [-3.777, -1.78, 0.629], [-5.036, 2.67, 0.629], [-1.259, 1.78, 0.629], [-2.518, -0.89, 0.629], [-1.259, 5.341, 0.629], [-2.518, 2.67, 0.629], [-6.294, -1.78, 0.629], [-7.553, 2.67, 0.629], [-6.294, 1.78, 0.629], [-7.553, -0.89, 0.629], [-2.518, 3.561, 1.888], [-3.777, 0.89, 1.888], [-2.518, 0.0, 1.888], [-3.777, 4.451, 1.888], [0.0, 3.561, 1.888], [-1.259, 0.89, 1.888], [0.0, 0.0, 1.888], [-1.259, 4.451, 1.888], [-5.036, 0.0, 1.888], [-6.294, -2.67, 1.888], [-5.036, 3.561, 1.888], [-6.294, 0.89, 1.888], [-1.259, 5.341, 3.147], [-2.518, 2.67, 3.147], [-1.259, 1.78, 3.147], [-2.518, -0.89, 3.147], [-6.294, 1.78, 3.147], [-7.553, -0.89, 3.147], [-6.294, -1.78, 3.147], [-7.553, 2.67, 3.147], [-3.777, 1.78, 3.147], [-5.036, -0.89, 3.147], [-3.777, -1.78, 3.147], [-5.036, 2.67, 3.147], [-2.52, 3.559, 4.404], [-7.553, -3.56, 4.404], [-5.035, -0.004, 4.404], [-6.293, 0.889, 4.404], [-1.261, 4.45, 4.404], [-2.52, 0.0, 4.405], [-5.038, 3.556, 4.408], [-7.554, -0.001, 4.406], [-3.78, 4.448, 4.402], [-3.78, 0.891, 4.404], [-1.26, 0.891, 4.406], [-6.294, -2.67, 4.405], [-6.293, 1.779, 5.664], [-7.553, 2.67, 5.661], [-3.774, -1.783, 5.659], [-2.518, 2.671, 5.661], [-3.774, 1.777, 5.664], [-5.032, 2.666, 5.664], [-5.032, -0.891, 5.663], [-7.551, -0.891, 5.664], [-1.258, 1.781, 5.665], [-1.258, 5.337, 5.664], [-2.515, -0.891, 5.66], [-6.291, -1.78, 5.664], [-2.518, 3.558, 6.919], [-6.296, 0.887, 6.921], [-3.777, 4.449, 6.916], [-7.552, 3.559, 6.921], [-3.774, 0.887, 6.92], [-1.258, 0.89, 6.92], [-7.554, -0.002, 6.923], [-1.258, 4.449, 6.922], [-6.292, -2.672, 6.92], [-5.034, 3.556, 6.922], [-5.035, -0.002, 6.921], [-2.515, -0.005, 6.921], [-2.517, 2.663, 8.174], [-6.295, 1.78, 8.179], [-3.777, 1.779, 8.18], [-3.772, 5.339, 8.178], [-7.551, -0.899, 8.179], [-2.517, -0.897, 8.178], [-5.031, -0.897, 8.18], [-1.258, 5.343, 8.181], [-1.257, 1.781, 8.18], [-6.293, -1.78, 8.183], [-5.036, 2.661, 8.182], [-7.552, 2.665, 8.181], [-2.516, 3.569, 9.404], [-5.03, 3.576, 9.41], [-6.289, -2.692, 9.413], [-3.77, 4.429, 9.407], [-6.289, 0.861, 9.406], [-2.514, 0.013, 9.407], [-1.262, 4.428, 9.408], [-5.027, 0.014, 9.412], [-3.769, 0.87, 9.411], [-7.555, 0.013, 9.414], [-1.257, 0.87, 9.41], [-7.549, -3.542, 9.412], [-6.254, 1.518, 10.296], [-0.015, 2.931, 10.315], [-2.518, 2.978, 10.322], [-1.291, 5.044, 10.318], [-3.759, 5.021, 10.326], [-2.527, -0.579, 10.324], [-5.019, 2.98, 10.33], [-5.017, -0.586, 10.331], [-3.762, 1.467, 10.327], [-6.29, -2.099, 10.336], [-1.26, 1.458, 10.333], [0.0, 6.552, 10.339], [-7.157, 0.746, 12.587], [-2.486, 3.117, 13.133], [-2.544, 5.447, 13.166], [-5.334, 4.162, 13.732], [-0.743, 1.838, 14.077], [-0.7, 6.598, 14.17], [-3.716, 0.678, 14.774], [-6.618, -0.527, 15.336], [-1.975, 4.264, 16.034], [-5.005, 3.018, 16.566], [-4.995, -1.719, 16.632], [-0.358, 0.635, 17.091], [-3.31, 1.834, 17.721], [-3.25, -0.55, 17.75], [-6.271, 0.677, 18.24], [-1.641, 3.063, 18.865], [-4.561, 4.238, 19.498], [-0.033, 6.574, 19.985], [-7.531, -1.723, 20.02], [-2.924, 0.638, 20.643], [-5.847, 1.84, 21.109], [-5.83, -0.544, 21.173]]}, "structure_relaxed_in_r2scan": {"lattice_angstrom": [[0.0, 7.121, 0.0], [-7.553, -3.561, 0.0], [-3.152, -4.834, 34.455]], "species": ["Yb", "Si", "Yb", "Si", "Si", "Yb", "Si", "Si", "Yb", "H", "H", "H", "H", "H", "H", "H", "H", "H", "H", "H", "H", "C", "C", "C", "C", "C", "C", "C", "C", "C", "C", "C", "C", "C", "C", "C", "C", "C", "C", "C", "C", "C", "C", "C", "C", "C", "C", "C", "C", "C", "C", "C", "C", "C", "C", "C", "C", "C", "C", "C", "C", "C", "C", "C", "C", "C", "C", "C", "C", "C", "C", "C", "C", "C", "C", "C", "C", "C", "C", "C", "C", "C", "C", "C", "C", "C", "C", "C", "C", "C", "C", "C", "C", "C", "C", "C", "C", "C", "C", "C", "C", "C", "C", "C", "C", "C", "C", "C", "C", "C", "C", "C", "C", "C", "C", "C", "C", "C", "C", "C", "C", "C", "C", "C", "C", "C", "C", "C", "C", "C", "C", "C", "C", "C", "C", "C", "C", "C", "C", "C", "C", "C", "C", "C", "C", "C", "C", "C", "C", "C", "C", "C", "C", "C", "C", "C", "C", "C", "C", "C", "C", "C", "C", "C", "C", "C", "C", "C", "C", "C", "C", "C", "C", "C", "C", "C", "C", "C", "C", "C", "C", "C", "C", "C", "C", "C", "C", "C", "C", "H", "H", "H", "H", "H", "H", "H", "H", "H", "H", "H", "H", "Yb", "Si", "Si", "Yb", "Si", "Si", "Yb", "Si", "Yb", "Si", "Si", "Yb", "Si", "Si", "Yb", "Si", "Yb", "Si", "Si", "Yb", "Si", "Si"], "cartesian_positions_angstrom": [[-5.459, -1.621, -13.284], [-0.856, 0.757, -12.523], [-3.818, 1.91, -12.088], [-6.724, 0.704, -11.436], [-6.629, 3.086, -11.381], [-2.088, 5.512, -11.101], [-4.809, -0.442, -10.586], [-4.804, 4.342, -10.578], [0.001, 1.937, -9.992], [-7.544, 3.231, -7.833], [-6.286, 1.215, -7.829], [-5.032, 3.237, -7.825], [-3.785, 1.202, -7.822], [-2.536, 3.249, -7.821], [-1.257, 4.773, -7.827], [-3.793, 4.773, -7.824], [-2.54, -0.318, -7.825], [-6.25, -2.373, -7.812], [-5.021, -0.32, -7.82], [-7.542, -0.276, -7.806], [-1.29, 1.178, -7.817], [-6.291, 1.797, -6.904], [-3.78, 1.792, -6.902], [-5.034, 2.656, -6.9], [-6.286, -1.76, -6.898], [-7.551, 2.651, -6.904], [-2.525, 2.653, -6.904], [-7.552, -0.913, -6.905], [-5.03, -0.904, -6.898], [-3.778, -1.764, -6.902], [-1.26, 5.362, -6.903], [-1.264, 1.801, -6.906], [-2.522, -0.908, -6.903], [-6.292, 0.887, -5.67], [-7.555, -3.559, -5.672], [-1.258, 4.449, -5.672], [-6.295, -2.675, -5.668], [-5.035, -0.0, -5.666], [-5.035, 3.564, -5.668], [-3.777, 0.886, -5.667], [0.001, 3.563, -5.671], [-2.518, 3.564, -5.67], [-2.52, -0.001, -5.67], [-3.777, 4.45, -5.67], [-1.262, 0.886, -5.671], [-0.0, 6.232, -4.407], [-6.294, 1.78, -4.407], [-1.257, 5.338, -4.408], [-3.779, 1.781, -4.405], [-6.294, -1.78, -4.406], [-0.0, 2.671, -4.408], [-2.518, 2.67, -4.408], [-3.777, -1.782, -4.405], [-1.258, 1.781, -4.408], [-5.035, -0.889, -4.404], [-2.516, -0.891, -4.405], [-5.037, 2.674, -4.406], [0.0, 0.0, -3.147], [-1.259, 4.451, -3.147], [0.0, 3.561, -3.147], [-1.259, 0.89, -3.147], [-5.036, 3.561, -3.147], [-6.294, 0.89, -3.147], [-5.036, 0.0, -3.147], [-6.294, -2.67, -3.147], [-2.518, 3.561, -3.147], [-3.777, 0.89, -3.147], [-2.518, 0.0, -3.147], [-3.777, 4.451, -3.147], [-6.294, -1.78, -1.888], [0.0, 6.231, -1.888], [-6.294, 1.78, -1.888], [0.0, 2.67, -1.888], [-3.777, -1.78, -1.888], [-5.036, 2.67, -1.888], [-3.777, 1.78, -1.888], [-5.036, -0.89, -1.888], [-1.259, 5.341, -1.888], [-2.518, 2.67, -1.888], [-1.259, 1.78, -1.888], [-2.518, -0.89, -1.888], [-5.036, 0.0, -0.629], [-6.294, -2.67, -0.629], [-5.036, 3.561, -0.629], [-6.294, 0.89, -0.629], [-2.518, 0.0, -0.629], [-3.777, 4.451, -0.629], [-2.518, 3.561, -0.629], [-3.777, 0.89, -0.629], [0.0, 0.0, -0.629], [-1.259, 4.451, -0.629], [0.0, 3.561, -0.629], [-1.259, 0.89, -0.629], [-3.777, 1.78, 0.629], [-5.036, -0.89, 0.629], [-3.777, -1.78, 0.629], [-5.036, 2.67, 0.629], [-1.259, 1.78, 0.629], [-2.518, -0.89, 0.629], [-1.259, 5.341, 0.629], [-2.518, 2.67, 0.629], [-6.294, -1.78, 0.629], [-7.553, 2.67, 0.629], [-6.294, 1.78, 0.629], [-7.553, -0.89, 0.629], [-2.518, 3.561, 1.888], [-3.777, 0.89, 1.888], [-2.518, 0.0, 1.888], [-3.777, 4.451, 1.888], [0.0, 3.561, 1.888], [-1.259, 0.89, 1.888], [0.0, 0.0, 1.888], [-1.259, 4.451, 1.888], [-5.036, 0.0, 1.888], [-6.294, -2.67, 1.888], [-5.036, 3.561, 1.888], [-6.294, 0.89, 1.888], [-1.259, 5.341, 3.147], [-2.518, 2.67, 3.147], [-1.259, 1.78, 3.147], [-2.518, -0.89, 3.147], [-6.294, 1.78, 3.147], [-7.553, -0.89, 3.147], [-6.294, -1.78, 3.147], [-7.553, 2.67, 3.147], [-3.777, 1.78, 3.147], [-5.036, -0.89, 3.147], [-3.777, -1.78, 3.147], [-5.036, 2.67, 3.147], [-2.522, 3.56, 4.405], [-7.556, -3.561, 4.407], [-5.04, -0.001, 4.407], [-6.297, 0.889, 4.407], [-1.264, 4.45, 4.406], [-2.52, -0.002, 4.408], [-5.038, 3.562, 4.407], [-7.557, 0.001, 4.409], [-3.779, 4.453, 4.408], [-3.78, 0.888, 4.407], [-1.262, 0.889, 4.405], [-6.298, -2.67, 4.408], [-6.298, 1.78, 5.668], [-7.557, 2.669, 5.665], [-3.779, -1.782, 5.669], [-2.521, 2.671, 5.664], [-3.779, 1.778, 5.667], [-5.038, 2.67, 5.666], [-5.038, -0.891, 5.667], [-7.557, -0.892, 5.668], [-1.263, 1.778, 5.665], [-1.262, 5.34, 5.665], [-2.521, -0.89, 5.669], [-6.298, -1.782, 5.669], [-2.518, 3.558, 6.924], [-6.295, 0.888, 6.927], [-3.777, 4.45, 6.927], [-7.554, 3.556, 6.926], [-3.778, 0.889, 6.927], [-1.258, 0.89, 6.926], [-7.554, 0.0, 6.927], [-1.26, 4.451, 6.926], [-6.296, -2.672, 6.928], [-5.037, 3.558, 6.927], [-5.037, -0.002, 6.927], [-2.518, -0.001, 6.928], [-2.52, 2.667, 8.186], [-6.296, 1.783, 8.19], [-3.779, 1.782, 8.189], [-3.779, 5.343, 8.189], [-7.558, -0.892, 8.192], [-2.52, -0.894, 8.19], [-5.039, -0.895, 8.189], [-1.262, 5.345, 8.189], [-1.262, 1.782, 8.19], [-6.3, -1.777, 8.19], [-5.037, 2.666, 8.19], [-7.555, 2.666, 8.19], [-2.527, 3.574, 9.416], [-5.035, 3.581, 9.419], [-6.297, -2.69, 9.423], [-3.778, 4.436, 9.421], [-6.294, 0.868, 9.424], [-2.522, 0.014, 9.422], [-1.271, 4.431, 9.42], [-5.034, 0.012, 9.425], [-3.779, 0.873, 9.423], [-7.56, 0.023, 9.424], [-1.265, 0.872, 9.425], [-7.558, -3.543, 9.422], [-6.279, 1.487, 10.338], [-0.017, 2.949, 10.328], [-2.534, 2.989, 10.337], [-1.304, 5.044, 10.333], [-3.768, 5.022, 10.343], [-2.52, -0.574, 10.342], [-5.022, 2.994, 10.342], [-5.025, -0.586, 10.341], [-3.772, 1.455, 10.348], [-6.299, -2.1, 10.346], [-1.272, 1.455, 10.349], [-0.013, 6.561, 10.352], [-7.537, 0.676, 12.633], [-2.729, 3.07, 13.209], [-2.74, 5.398, 13.23], [-5.464, 4.232, 13.763], [-0.898, 1.828, 14.015], [-0.814, 6.564, 14.076], [-3.719, 0.628, 14.745], [-6.694, -0.5, 15.182], [-2.098, 4.224, 15.933], [-5.036, 3.017, 16.373], [-5.016, -1.697, 16.459], [-0.345, 0.735, 16.873], [-3.313, 1.836, 17.496], [-3.198, -0.557, 17.522], [-6.156, 0.64, 17.983], [-1.582, 3.055, 18.558], [-4.556, 4.192, 19.14], [0.046, 6.568, 19.592], [-7.407, -1.724, 19.636], [-2.813, 0.73, 20.238], [-5.688, 1.866, 20.667], [-5.675, -0.542, 20.749]]}}], "notes_on_the_results": {"notes": ["the search could add or remove atoms at the chemical potentials given, as if from a reservoir, and the interface energy includes what that gained; had the two crystals been their only source, with pure elements left over, the same cells would give −0.01 J/m², or less if those elements reacted in turn", "the learned potential has this contact's own cell up to 6% from r²SCAN's, so its choice of cells is less sure"]}, "run_times": ["structure search with the learned potential PET-MAD, 2 runs (216 to 223 atoms): 1,130 to 1,320 s each on 16 vCPUs (AMD EPYC, Intel Xeon).", "r²SCAN relaxation in our DFT code, 2 runs (216 to 223 atoms): 1,268 to 2,841 s each on 16 vCPUs (AMD EPYC, Intel Xeon).", "r²SCAN single point in our DFT code, 2 runs (216 to 223 atoms): 401 to 759 s each on 16 vCPUs (AMD EPYC, Intel Xeon).", "r²SCAN relaxation of the bulk contact, strained and unstrained, in our DFT code, 2 runs (8 atoms): 136 to 623 s each on 4 vCPUs (AMD EPYC, Intel Xeon)."]}